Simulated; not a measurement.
{"formula": "Ta3Mo2Pd", "space_group": "P4/mmm", "property": "electric field gradients and quadrupole couplings", "method": {"name": "r²SCAN", "program": "our DFT code", "known_error": "In our tests on 74 crystals, 83 quadrupole couplings of various elements lay typically 10% from the measured ones, and within 25% four times in five, though small ones can be far off."}, "notes": ["The gradients are for atoms at rest. Vzz is the tensor's principal value of largest size. A coupling is the size of eQVzz/h, for the isotope's tabulated quadrupole moment Q (Stone, IAEA, INDC(NDS)-0833, 2021). A site's number counts its element's sites in the structure's order.", "Spin–orbit coupling is left out, which can move the gradients at and beside Ta. In our tests it moved some heavy elements' by next to nothing, and Bi's in Bi₂Se₃ by over half.", "The gradient at Pd is what is left of large parts that cancel. In our repeats of gradients over 0.3 × 10²¹ V/m² that passed our other checks, our DFT code's and VASP's sizes differed by over a quarter at 3 of 36 sites of Pd and 12 of 55 of Pt."], "caution": "Some of these results are doubtful; see the notes after them.", "structure": {"cell": {"a": 3.247, "c": 9.483}, "sites": [["Ta", "1a", 0, 0, 0], ["Ta", "2g", 0, 0, 0.3258], ["Mo", "2h", 0.5, 0.5, 0.1714], ["Pd", "1d", 0.5, 0.5, 0.5]], "relaxed_in": "r²SCAN", "starting_structure": "a calculated one from the Alexandria database"}, "values": {"sites": {"Ta1": {"Vzz_1e21_V_per_m2": -5.88, "asymmetry": 0.0, "isotope": "181Ta", "quadrupole_coupling_size_MHz": 450, "highest_NQR_line_MHz": 96.5}, "Ta2": {"Vzz_1e21_V_per_m2": 12.5, "asymmetry": 0.0, "isotope": "181Ta", "quadrupole_coupling_size_MHz": 961, "highest_NQR_line_MHz": 206}, "Mo": {"Vzz_1e21_V_per_m2": 3.03, "asymmetry": 0.0, "Vzz_axis": "along c", "isotope": "95Mo", "quadrupole_coupling_size_MHz": 1.61, "highest_NQR_line_MHz": 0.483}, "Pd": {"Vzz_1e21_V_per_m2": -5.82, "asymmetry": 0.0, "isotope": "105Pd", "quadrupole_coupling_size_MHz": 92.9, "highest_NQR_line_MHz": 27.9}}}, "ground_state": {"method": "r²SCAN", "program": "our DFT code", "energy_above_hull_meV_per_atom": 57, "magnetic_order": "none"}, "notes_on_the_results": {"notes": ["By Löwdin's projections, Mo's d orbitals hold 5.46 electrons, and dxy + dx²−y² − (dxz + dyz)/2 − dz² is −0.03, with z along the axis of Vzz. These counts move charge from anions to cations, so they compare only between sites with like neighbours, and to about 0.03 electron. A positive imbalance makes Vzz more positive, but uneven p orbitals, which aren't counted, often outweigh it.", "At Ta1, Ta2 and Pd, a coarser mesh of k-points may change the gradient by up to a quarter, or by 0.04 × 10²¹ V/m² where it is small."]}, "run_times": {"this_property": ["Our DFT code, r²SCAN single point with electric field gradients (6 atoms, 3,888 k-points): 11 s on 16 vCPUs (AMD EPYC).", "Our DFT code, r²SCAN single point with electric field gradients (6 atoms, 1,960 k-points): 20 s on 4 vCPUs (AMD EPYC).", "Our DFT code, r²SCAN single point (6 atoms, 864 k-points): 15 s on 4 vCPUs (AMD EPYC).", "Together these used 5.3 vCPU-minutes."]}}